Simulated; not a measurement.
{"series": "Cu(hfac)(cod)* → Cu(cod)* + hfac* (cod is 1,5-cyclooctadiene, C8H12) (hfac is hexafluoroacetylacetonate, C5HO2F6) on θ-CuAl₂(001)", "what_changes": "the layer that covers the face", "about": "These values are gathered from the members' own records, and the series may have further members that aren't given here. A pair of members is compared in the methods that have both. The methods disagree on it if two put it in opposite orders, each by more than any stated margin, and it's otherwise too close to tell if one is within that margin. Signs are counted likewise. A percentage is null where the mean size is within the margin. Agreement between methods doesn't show that they're right.", "quantities": [{"quantity": "the top above the free molecule, in eV", "methods_and_checks": ["Plane-wave PAW DFT. rev-vdW-DF2 made the structures and vibrations, from starts that learned potentials proposed, and r²SCAN+rVV10, optB88-vdW and RPBE are single points on those structures. optB88-vdW is close kin to rev-vdW-DF2, so their agreement shows little. RPBE has no dispersion, so it binds large fragments too weakly, to the slab and to each other. A star marks what is adsorbed. Energies are electronic, with no zero-point energy unless they say so. PET-MAD ran with D3 dispersion. A covered cell keeps its whole layer, and no barrier to getting through that is counted. Against 15 barriers of small molecules on Ru, Rh, Ir and NiAl, derived from measurements (three are those of functionals that match molecular beams, one of them RPBE), the mean absolute error was 0.41 eV (46% of the mean size) in rev-vdW-DF2, 0.50 (55%) in r²SCAN+rVV10, 0.35 (39%) in optB88-vdW and 0.16 (18%) in RPBE. On average rev-vdW-DF2 put the 7 from the gas 0.56 eV (77%) too low, the 5 splittings on the surface 0.29 eV (31%) too low and the 3 recombinations 0.28 eV (22%) too high. In rev-vdW-DF2, 29 differences between them of over 0.2 eV (0.87 on average) were 58% off, and 86% had the right sign. So rev-vdW-DF2 missed our pass mark (0.2 eV and 25%, with differences under 50% off and 85% right in sign). RPBE met it. Trends between faces are barely tested. No measured case had a halogen, a precursor or a large ligand, or was on Mo or a silicide. That check is of clean faces. Among spectators only two values were checked, water's binding among O on Ru and CO's barrier to burning among O on Rh (with 0.44 of a layer, against the measured 0.5), and the mean absolute error was 0.18 eV (20% of the mean size) in rev-vdW-DF2, 0.33 (37%) in r²SCAN+rVV10, 0.18 (21%) in optB88-vdW and 0.27 (30%) in RPBE. These are too few for a pass."], "members": [{"member": "CH3CH(CH2)CH3*, 3 in the cell, or 1.6 a nm² (CH3CH(CH2)CH3 is isobutyl, C4H9)", "note": "In DFT a rough band between a minimum of the reactants and one of the products showed no saddle above both, so the top is the highest minimum on it. Its own record lists doubts. ", "rev-vdW-DF2": -3.41, "r²SCAN+rVV10": -3.64, "optB88-vdW": -3.89, "RPBE": -0.31}, {"member": "hfac*, 3 in the cell, or 1.6 a nm² (hfac is hexafluoroacetylacetonate, C5HO2F6)", "note": "On the lowest proposed path DFT found no saddle, and its start relaxed straight to the products. Its own record lists doubts.", "r²SCAN+rVV10": -3.14, "optB88-vdW": -2.87, "RPBE": 1.0}, {"member": "C2H5*, 7 in the cell, or 3.8 a nm²", "note": "Its own record lists doubts. ", "rev-vdW-DF2": -2.13, "r²SCAN+rVV10": -2.73, "optB88-vdW": -2.55, "RPBE": 1.28}, {"member": "CH3*, 7 in the cell, or 3.8 a nm²", "note": "Its own record lists doubts.", "r²SCAN+rVV10": -3.06, "optB88-vdW": -3.44, "RPBE": -0.21}, {"member": "H*, 25 in the cell, or 13.7 a nm²", "note": "Its own record lists doubts. ", "rev-vdW-DF2": -2.53, "r²SCAN+rVV10": -2.74, "optB88-vdW": -2.88, "RPBE": 0.24}, {"member": "Al*, 29 in the cell, or 15.9 a nm²", "note": "Its own record lists doubts.", "rev-vdW-DF2": -2.74, "r²SCAN+rVV10": -2.92, "optB88-vdW": -3.06, "RPBE": -0.72}, {"member": "Cu*, 40 in the cell, or 21.9 a nm²", "note": "The Cu–O distance is already 2.50 Å in the minimum before this saddle, which is past what counts as a bond. Its own record lists doubts.", "rev-vdW-DF2": -1.98, "r²SCAN+rVV10": -2.76, "optB88-vdW": -2.19, "RPBE": 0.46}]}]}